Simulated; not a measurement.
{"formula": "BaCa(CO3)2", "space_group": "P2_1/m", "property": "band gap", "method": {"name": "HSE06, without phonons or spin–orbit coupling, but for the values that name the coupling", "program": "dft"}, "notes": ["Coordinates of k are in the reciprocal axes of the conventional cell."], "values": {"band_gap_eV": 6.72, "gap_type": "indirect", "valence_top_at": "zone-boundary point k = (0.5, 0, 0)", "conduction_bottom_at": "zone-boundary point k = (0.5, 0, −0.5)", "least_direct_gap_eV": 6.76, "least_direct_gap_at": "zone-boundary point k = (0.5, 0, −0.5)", "band_gap_with_spin_orbit_eV": 6.72}, "structure": {"cell": {"a": 6.54, "b": 5.248, "c": 8.093, "beta": 106.2}, "sites": [["Ba", "2e", 0.2102, 0.25, 0.3518], ["Ca", "2e", 0.3038, 0.25, 0.8767], ["C", "2e", 0.7478, 0.25, 0.399], ["C", "2e", 0.7531, 0.25, 0.8854], ["O", "2e", 0.64, 0.25, 0.5086], ["O", "2e", 0.9374, 0.25, 0.8638], ["O", "4f", 0.1923, 0.5382, 0.6538], ["O", "4f", 0.3475, 0.5393, 0.1064]], "relaxed_in": "r²SCAN", "starting_structure": "a measured one from the Crystallography Open Database"}, "ground_state": {"method": "r²SCAN", "program": "dft", "energy_above_hull_meV_per_atom": 0, "band_gap_eV": 5.4, "magnetic_order": "none"}, "notes_on_the_results": {"notes": ["Spin–orbit coupling doesn't change the gap in r²SCAN on this structure, and so is taken not to change HSE06's."], "on_the_method": {"known_error": "In our tests on 19 crystals other than halides to which it gave over 6 eV, HSE06 missed the measured gap, mostly an edge of absorption, by 0.65 eV on average, and was usually too narrow."}}, "run_times": {"this_property": ["HSE06 single point with band energies (20 atoms, 24 k-points, bands at 2 k-points): 76 s on 16 vCPUs (AMD EPYC).", "r²SCAN+SOC single point with band energies (20 atoms, 36 k-points, with a search for the band edges): 5.7 min on 16 vCPUs (Intel Xeon).", "Together these used 1.8 vCPU-hours.", "Of these, the runs added for a study of the band edges with spin–orbit coupling used 91 vCPU-minutes."]}}